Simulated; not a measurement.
{"formula": "InSe", "space_group": "C2/m", "property": "relaxed structure and formation energy", "method": {"name": "r²SCAN+rVV10", "program": "dft", "known_error": "On layered crystals in our tests, it missed measured formation enthalpies by 0.08 eV per atom and volumes by 1.9% on average. Its competing phases and elements may have used any of our builds. Put on one zero, their energies agreed within 0.13 meV per atom in nine of ten, but about one magnetic run in fifty ended in another state."}, "notes": ["A learned potential took the relaxation's first steps, and DFT finished it. No distortion of lower symmetry was looked for, except any that an order of spins or orbitals brings, so the crystal may be unstable against one.", "The hull is built from a list of measured and predicted phases of these elements, in the same method. Most of those were relaxed by a learned potential and then loosely by DFT, which in a few left the potential's cell as it was.", "The formation energy is relative to fcc In and trigonal Se.", "The gap in r²SCAN+rVV10 is typically 20 to 30% too narrow, by our tests."], "structure": {"cell": {"a": 11.752, "b": 4.106, "c": 4.711, "beta": 110.35}, "sites": [["In", "4i", 0.1131, 0, 0.4644], ["Se", "4i", 0.3424, 0, 0.8506]], "relaxed_in": "r²SCAN+rVV10", "before_relaxation": {"source": "a calculated one from the Materials Project", "space_group": "C2/m", "cell": {"a": 11.653, "b": 4.109, "c": 5.073, "beta": 109.86}, "sites": [["In", "4i", 0.1118, 0, 0.4532], ["Se", "4i", 0.3391, 0, 0.831]]}}, "values": {"formation_energy_eV_per_atom": -0.64, "energy_above_hull_meV_per_atom": 14, "cohesive_energy_eV_per_atom": 3.31, "band_gap_eV": 1.26, "gap_is_direct": false, "least_direct_gap_eV": 1.55, "density_g_per_cm3": 6.04, "volume_Å3_per_atom": 26.64, "magnetic_order": "none", "dimensions_of_bonding": 2, "is_polar": false, "nearest_neighbours_Å": {"In–Se": 2.68}, "neighbours": {"In": "3 Se (1 at 2.68 and 2 at 2.69 Å) and 1 In at 2.79 Å [InSe₃, with angles of 92 and 100°]", "Se": "3 In (1 at 2.68 and 2 at 2.69 Å)"}, "lowest_mixture_of_other_formulas": [{"formula": "In6Se7", "space_group": "P2_1/m", "share_of_atoms": 0.65, "formation_energy_eV_per_atom": -0.645, "structure_is_from": "the Materials Project"}, {"formula": "In4Se3", "space_group": "Pnnm", "share_of_atoms": 0.35, "formation_energy_eV_per_atom": -0.552, "structure_is_from": "the Materials Project"}], "energy_above_that_mixture_meV_per_atom": -28}, "measured": ["Measured on InSe (ε and β): band gap 1.25 eV (298 K, direct, approximate).", "Measured on InSe (layered): band gap 1.29 eV (indirect).", "Measured on InSe (layered bulk crystal, polytype not specified, R3m): band gap 1.35 eV (optical transmission).", "Measured on InSe (rhombohedral, R3m): density 5.53 g/cm³.", "Measured on InSe (phase not stated): density 5.55 g/cm³.", "Measured on InSe (R3m): formation enthalpy -118 kJ/mol (at 298 K).", "Measured on InSe (phase not stated): formation enthalpy -28 kcal/mol (298 K).", "Measured on InSe (R3m): formation enthalpy -118 kJ/mol (powder, 298 K, standard enthalpy from Barin's thermochemical tables).", "Measured on InSe (rhombohedral, R3m): smallest direct gap 1.35 eV.", "Measured on InSe (hexagonal layered): smallest direct gap 1.4 eV."], "notes_on_the_results": {"notes": ["Through its 3 Se, In shares edges with 2 In, and corners with 2 In (In–Se–In 100°).", "The strongest bonds, judged by their lengths, form layers, and the shortest contact between those is Se–Se at 3.47 Å.", "The crystal lies 14 meV per atom above another structure of this formula, one from the Materials Project in space group R3m. That structure has a formation energy of −0.654 eV per atom and 29.4 Å³ per atom, and is listed with 4 atoms in its primitive cell. On its own mesh of k-points, that structure's gap is 0.8 eV in r²SCAN+rVV10 (a full calculation, which looks between those k-points, may find it up to 1 eV narrower, or closed). The Materials Project or the COD lists a sample in that space group.", "No moments survive from a start with parallel spins.", "The band gap is indirect, from a point near k = (0.56, 0, −0.33) to a point near k = (0.79, 0, −0.04). The least direct gap lies at a point near k = (0.43, 0, −0.36). Here k is in the reciprocal axes of the conventional cell."]}, "run_times": {"relaxation_and_ground_state": ["r²SCAN+rVV10 single point (4 atoms, 100 k-points, spin-polarised): 7 s on 4 vCPUs (AMD EPYC).", "r²SCAN+rVV10 relaxation, 2 runs (4 atoms, 100 k-points): 6 s (2 steps) and 11 s (9 steps) on 4 vCPUs (AMD EPYC).", "r²SCAN+rVV10 relaxation (4 atoms, 360 k-points, 6 steps): 10 s on 16 vCPUs (AMD EPYC).", "r²SCAN+rVV10 single point with band energies, 4 runs (4 atoms, 100 k-points): from 5 s (bands at 11 k-points) to 9 s (bands at 156 k-points) on 4 vCPUs (AMD EPYC), summing to 28 s.", "Together these used 6.1 vCPU-minutes."]}}